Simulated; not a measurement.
{"formula": "Rb2NiF4", "space_group": "I4/mmm", "property": "magnetic ground state among collinear orders", "method": {"name": "r²SCAN+U (U = 2.4 eV on Ni)", "program": "dft", "known_error": "On oxides and halides with a U in our tests, it told rightly whether a magnet has a net moment or is an antiferromagnet in 158 of 184, missed measured ordered moments by 0.3 μB on average, and gave an order to 10 of 11 that really have none. Its competing phases and elements may have used one too. Put on one zero, their energies agreed within 0.13 meV per atom in nine of ten, but about one magnetic run in fifty ended in another state."}, "notes": ["The moments are spins alone, and a site's is that within a sphere whose radius is about 0.4 of its atom's shortest bond.", "A label such as F2 counts that element's sites, in the structure's order.", "In our tests on five chlorides and bromides, the gap in r²SCAN with a U was up to 1.5 eV too narrow. We have tested no fluoride, whose gap may be several eV too narrow."], "caution": "Some of these results are doubtful; see the notes after them.", "structure": {"cell": {"a": 4.09, "c": 13.699}, "sites": [["Rb", "4e", 0, 0, 0.3535], ["Ni", "2a", 0, 0, 0], ["F", "4c", 0, 0.5, 0], ["F", "4e", 0, 0, 0.1462]], "relaxed_in": "r²SCAN+U (U = 2.4 eV on Ni)", "starting_structure": "a calculated one from the Materials Project"}, "values": {"magnetic_order": "antiferromagnetic", "kind_of_order_is_decided_in_this_method": true, "net_moment_μB_per_formula_unit": 0.0, "site_moments_μB": {"Ni": [1.74, -1.74], "F2": [0.03, -0.03]}, "list_of_orders": [{"order": "the ground state's order (spins opposed in all of the Ni–Ni pairs at 4.09 Å and half at 7.44 Å)", "energy_meV_per_magnetic_atom": -44}, {"order": "spins opposed in half of the Ni–Ni pairs at 4.09 Å and half at 7.44 Å", "energy_meV_per_magnetic_atom": -23}, {"order": "parallel spins", "energy_meV_per_magnetic_atom": 0}, {"order": "spins opposed in none of the Ni–Ni pairs at 4.09 Å and all at 7.44 Å", "energy_meV_per_magnetic_atom": 0.0}]}, "ground_state": {"method": "r²SCAN+U", "program": "dft", "energy_above_hull_meV_per_atom": 0}, "notes_on_the_results": {"notes": ["By their coarse meshes of k-points, the list's energies can be several meV off.", "Spins are opposed in all of the Ni–Ni pairs at 4.09 Å and in none at 5.78 Å. The spins form alternating (110) layers, 2.9 Å apart. The pairs that F bridges at over 140° are Ni–F–Ni at 4.09 Å (180°), all opposed.", "This is the lowest state found from five collinear starts. The list's distances and energies, per Ni, are from rougher runs with fewer k-points, on the structure relaxed from parallel spins. With the full k-points, and relaxed only where that promised a gain, this state lies 44 meV per Ni below parallel spins. Relaxing this order promised next to no gain, so its structure is the one to which the parallel start relaxed. The list leaves out the state without moments, which lies at +2372."]}}